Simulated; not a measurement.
{"formula": "C10H14MnN8O2", "space_group": "P-1", "property": "band gap and magnetic moments under pressure", "method": {"name": "r²SCAN+rVV10, from cells of slightly less and more volume with the shape and atoms relaxed, at 0 K", "program": "dft", "known_error": "In our tests of r²SCAN on nine mostly stiff crystals without moments, the gap's dE/d ln V was on average 1.0 eV from the measured one and its dE/dP 7 meV per GPa, though a soft crystal's error per GPa can be many times that, and those tests say nothing of a magnet's slopes."}, "notes": ["Its molecules, chains or layers are only weakly bound to one another, so the modulus, and any slope per GPa, is rough.", "The remaining notes are on the crystal's structure and ground state.", "Without a U, the gap in r²SCAN+rVV10 of a compound with moments on an open d shell can be several times too narrow.", "r²SCAN+rVV10 can choose the wrong magnetic order, or give one to a crystal that really has none."], "caution": "Some of these results are doubtful; see the notes after them.", "structure": {"cell": {"a": 6.258, "b": 7.392, "c": 8.09, "alpha": 99.92, "beta": 104.8, "gamma": 103.12}, "sites": [["Mn", "1a", 0, 0, 0], ["C", "2i", 0.1485, 0.8062, 0.535], ["C", "2i", 0.2075, 0.634, 0.9068], ["C", "2i", 0.2476, 0.3314, 0.871], ["C", "2i", 0.423, 0.6853, 0.4059], ["C", "2i", 0.453, 0.1246, 0.2914], ["O", "2i", 0.2485, 0.1277, 0.2636], ["N", "2i", 0.1607, 0.771, 0.964], ["N", "2i", 0.2365, 0.1774, 0.8934], ["N", "2i", 0.2684, 0.4946, 0.8317], ["N", "2i", 0.3816, 0.7931, 0.5564], ["H", "2i", 0.0295, 0.6635, 0.5077], ["H", "2i", 0.0955, 0.8698, 0.4245], ["H", "2i", 0.1421, 0.8947, 0.6546], ["H", "2i", 0.3233, 0.5347, 0.3735], ["H", "2i", 0.3945, 0.3044, 0.5627], ["H", "2i", 0.3696, 0.7431, 0.2914], ["H", "2i", 0.5103, 0.0497, 0.1891]], "relaxed_in": "r²SCAN+rVV10", "starting_structure": "a measured one from the Crystallography Open Database"}, "values": {"gap_slope_with_pressure_meV_per_GPa": null, "gap_slope_with_log_volume_eV": null, "least_direct_gap_slope_with_log_volume_eV": null, "log_moment_slope_with_log_volume": -0.03, "hydrostatic_bulk_modulus_GPa": 12.8}, "ground_state": {"method": "r²SCAN+rVV10", "program": "dft", "energy_above_hull_meV_per_atom": 222, "band_gap_eV": 3.33, "magnetic_order": "antiferromagnetic"}, "notes_on_the_results": {"notes": ["With 2% less and more volume (steps of 0.02 in ln V), and the shape and atoms relaxed, in the same magnetic order, the pressure changes by +0.28 and −0.23 GPa, which is a bulk modulus of 12.8 GPa. Each 1% of volume changes a by 0.31%, b by 0.26% and c by 0.36%, and the angles too.", "The r²SCAN+rVV10 gap changes by −6 meV when squeezed and by −8 meV when stretched. Those make no single slope. The squeezed side alone gives a dE/d ln V of 0.30 eV and the stretched side −0.38, and neither counts as a result.", "The least direct gap changes by −6 meV when squeezed and by −8 meV when stretched. Those make no single slope. The squeezed side alone gives a dE/d ln V of 0.30 eV and the stretched side −0.38, and neither counts as a result.", "The integral of the spin density's size, which is 0.14 μB per atom, changes by +0.05% when squeezed and by −0.06% when stretched, so d ln m/d ln V is −0.03.", "The remaining notes are on the crystal's structure and ground state.", "Its volume ends 7% smaller than in the measured structure from which it began. The calculation leaves out thermal and zero-point expansion."]}, "run_times": {"this_property": ["r²SCAN+rVV10 relaxation in a fixed cell, 11 runs (70 atoms, 72 k-points, spin-polarised): from 1.8 min (5 steps) to 5.0 min (10 steps) on 16 vCPUs (AMD EPYC), summing to 36 min.", "r²SCAN+rVV10 single point with band energies, 3 runs (70 atoms, 72 k-points, bands at 41 k-points, spin-polarised): 55 to 68 s each on 16 vCPUs (AMD EPYC), summing to 3.0 min.", "Together these used 11 vCPU-hours."]}}